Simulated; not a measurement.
{"formula": "LiBaB9O15", "space_group": "R-3c", "property": "the gap in a hybrid whose exact exchange follows the crystal's screening at every distance", "method": {"name": "a range-separated dielectric-dependent hybrid, starting from the crystal as relaxed in r²SCAN", "program": "dft", "run_in": "DD-RSH-CAM with spin–orbit coupling", "in_general": "DD-RSH-CAM (Chen et al., 2018, Phys. Rev. Materials 2, 073803) has full exact exchange at short range, and at long range a share 1/ε∞, by r²SCAN. Elements beyond Ni bring spin–orbit coupling, except beside some lanthanides. Zero-point motion is omitted. On 37 semiconductors without O or Cu, at measured cells, its mean error was 0.16 eV, and plain HSE06's 0.22. Many oxides' gaps are 0.5 to 1 eV too wide. The DFT code gives the permittivity, the screening and the levels. Our own scripts fit the range, and find the band edges, taking levels between the k-mesh's points from a like hybrid of shorter range.", "caveats": ["DD-RSH-CAM tends to overestimate gaps over 10 eV. In our tests four that it put at 13.7 to 23.7 eV were 0.6 to 2.1 eV too wide, with zero-point motion allowed for."]}, "notes": ["The DFT code calculated the crystal as relaxed in r²SCAN, with no atom moved, and made its orbitals self-consistent in the dielectric-dependent hybrid DD-RSH-CAM. Here its share of exact exchange falls from 100% at short range to 41.7% at long range, and the rest is PBE's. The share is half way down when two electrons are 0.35 Å apart.", "DD-RSH-CAM tends to overestimate gaps over 10 eV. In our tests four that it put at 13.7 to 23.7 eV were 0.6 to 2.1 eV too wide, with zero-point motion allowed for."], "values": {"band_gap_by_DD-RSH-CAM_in_eV": 10.35, "excess_of_the_least_direct_gap_over_the_band_gap_by_DD-RSH-CAM_in_eV": 0, "electronic_permittivity_by_r²SCAN": 2.4, "inverse_range_of_the_screening_in_Å⁻¹": 1.38}, "structure": {"cell": {"a": 11.019, "c": 17.066}, "sites": [["Li", "6a", 0, 0, 0.25], ["Ba", "6b", 0, 0, 0], ["B", "18e", 0.4309, 0, 0.25], ["B", "36f", 0.0652, 0.2688, 0.1888], ["O", "18e", 0.1725, 0, 0.25], ["O", "36f", 0.0158, 0.2686, 0.9723], ["O", "36f", 0.1056, 0.5513, 0.7936]], "relaxed_in": "r²SCAN", "starting_structure": "a measured one from the Crystallography Open Database"}, "notes_on_the_results": {"notes": ["The share at long range is the inverse of the electronic permittivity, which by perturbation theory in r²SCAN is 2.40, the mean of the principal values 2.38, 2.38 and 2.43.", "The inverse range, μ = 1.38 Å⁻¹, is fitted to the screening, as calculated at 1358 wavevectors in the random-phase approximation on r²SCAN's bands.", "Band gap in DD-RSH-CAM, with spin–orbit coupling: 10.35 eV, direct, at Γ. Without the coupling the band gap is the same. The change that the coupling makes was found on a coarser k-mesh."]}, "run_times": {"this_calculation": ["r²SCAN DFPT permittivity and Born charges with their ground state (52 atoms, 3×3×3 k-mesh, further k-points of its own for the field's response): 15 s on 16 vCPUs (AMD EPYC).", "RPA@r²SCAN dielectric matrix at one q-point with its ground state (52 atoms, 1 k-point, 2,495 empty bands, 100 eV screening cutoff): 53 s on 16 vCPUs (AMD EPYC).", "DD-RSH-CAM single point, 2 runs (52 atoms): 49 s (9 k-points) and 2.2 min (3×3×3 k-mesh) on 16 vCPUs (AMD EPYC).", "DD-RSH-CAM's screened stand-in single point with band energies, 2 runs (52 atoms, bands at 3 k-points): 2.3 min (9 k-points) and 3.6 min (3×3×3 k-mesh) on 16 vCPUs (AMD EPYC).", "r²SCAN+SOC single point with band energies (52 atoms, 3×3×3 k-mesh, with a search for the band edges over many further k-points): 30 s on 16 vCPUs (Intel Xeon).", "DD-RSH-CAM+SOC single point (52 atoms, 9 k-points): 7.0 min on 32 vCPUs (Intel Xeon).", "Together these used 6.6 vCPU-hours."]}}